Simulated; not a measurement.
{"formula": "Mg4AuIn", "space_group": "Pmmm", "property": "electric field gradients and quadrupole couplings", "method": {"name": "r²SCAN", "program": "dft", "known_error": "These runs use's own PAW data, which differ from the ground state's."}, "notes": ["The gradients are for atoms at rest. Vzz is the tensor's principal value of largest size. A coupling is the size of eQVzz/h, for the isotope's tabulated quadrupole moment Q (Stone, IAEA, INDC(NDS)-0833, 2021). A site's number counts its element's sites in the structure's order.", "Spin–orbit coupling is left out, which can move the gradients at and beside Au and In. In our tests it moved some heavy elements' by next to nothing, and Bi's in Bi₂Se₃ by over half."], "caution": "Some of these results are doubtful; see the notes after them.", "values": {"sites": {"Mg1": {"Vzz_1e21_V_per_m2": -0.23, "asymmetry": 0.84, "isotope": "25Mg", "quadrupole_coupling_size_MHz": 1.11, "highest_NQR_line_MHz": 0.303}, "Mg2": {"Vzz_1e21_V_per_m2": 1.61, "asymmetry": 0.65, "isotope": "25Mg", "quadrupole_coupling_size_MHz": 7.74, "highest_NQR_line_MHz": 2.17}, "Au": {"Vzz_1e21_V_per_m2": 22.7, "asymmetry": 0.67, "Vzz_axis": "along a", "isotope": "197Au", "quadrupole_coupling_size_MHz": 301, "highest_NQR_line_MHz": 161}, "In": {"Vzz_1e21_V_per_m2": 16.1, "asymmetry": 0.36, "isotope": "115In", "quadrupole_coupling_size_MHz": 301, "highest_NQR_line_MHz": 49.7}}}, "structure": {"cell": {"a": 3.494, "b": 4.875, "c": 7.82}, "sites": [["Mg", "2q", 0, 0, 0.2772], ["Mg", "2t", 0.5, 0.5, 0.1843], ["Au", "1b", 0.5, 0, 0], ["In", "1g", 0, 0.5, 0.5]], "relaxed_in": "r²SCAN", "starting_structure": "a calculated one from the Alexandria database"}, "ground_state": {"method": "r²SCAN", "program": "dft", "energy_above_hull_meV_per_atom": 89, "magnetic_order": "none"}, "notes_on_the_results": {"notes": ["By Löwdin's projections in the DFT code, Au's d orbitals hold 9.83 electrons, and dxy + dx²−y² − (dxz + dyz)/2 − dz² is −0.04, with z along the axis of Vzz. These counts move charge from anions to cations, so they compare only between sites with like neighbours, and to about 0.03 electron. A positive imbalance makes Vzz more positive, but uneven p orbitals, which aren't counted, often outweigh it.", "The gradient at Au is less sure than the known error says. Those of linear gold(I) were 11 to 38% too small, and those of square-planar gold(III) up to 1.9 mm/s off, most of all where the measured one is near zero.", "At Mg1, Mg2 and In, a coarser mesh of k-points may change the gradient by up to a quarter, or by 0.04 × 10²¹ V/m² where it is small.", "Where the asymmetry is near 1, Vzz's sign and axis say little."]}, "run_times": {"this_property": ["r²SCAN single point with electric field gradients (6 atoms, 2,856 k-points): 1.7 min on 4 vCPUs (Intel Xeon).", "r²SCAN single point with electric field gradients on a coarser k-mesh as a check (6 atoms, 1,386 k-points): 39 s on 4 vCPUs (Intel Xeon).", "r²SCAN single point (6 atoms, 700 k-points): 26 s on 4 vCPUs (Intel Xeon).", "Together these used 11 vCPU-minutes."]}}